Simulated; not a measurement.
{"formula": "RbMg4Sb2As", "space_group": "P4/mmm", "property": "Mössbauer parameters", "of": {"nucleus": "121Sb"}, "method": {"name": "r²SCAN+rVV10", "program": "dft", "known_error": "In our tests its isomer shifts missed 16 measured ones by 0.5 mm/s on average, and its quadrupole couplings missed 83 measured ones of various elements, three of them Sb's, by 10% in the median."}, "notes": ["The parameters are for atoms at rest. Velocities are for the γ ray of 37.13 keV. The coupling is eQVzz, for the ground level's tabulated quadrupole moment Q of −543 mb (Stone, IAEA, INDC(NDS)-0833, 2021).", "The isomer shift is against InSb, from the density at the nucleus by a straight line that is fitted to the measured shifts of 16 sites. In our tests that line put InSb itself at +0.47 mm/s, and not at zero. How well it ranks similar crystals hasn't been tested.", "Spin–orbit coupling is left out, which can move the gradients at and beside Sb. In our tests it moved some heavy elements' by next to nothing, and Bi's in Bi₂Se₃ by over half.", "The remaining notes are on the crystal's structure and ground state.", "Without spin–orbit coupling, a narrow gap in r²SCAN+rVV10 of a compound of Sb, Te, Hg or Tl can be too wide as well as too narrow."], "structure": {"cell": {"a": 4.601, "c": 10.868}, "sites": [["Rb", "1a", 0, 0, 0], ["Mg", "4i", 0, 0.5, 0.3466], ["Sb", "2h", 0.5, 0.5, 0.2021], ["As", "1b", 0, 0, 0.5]], "relaxed_in": "r²SCAN+rVV10", "starting_structure": "a calculated one from the Open Quantum Materials Database"}, "values": {"sites": {"Sb": {"isomer_shift_mm_per_s": 0.64, "quadrupole_coupling_mm_per_s": -1.65, "Vzz_1e21_V_per_m2": 3.75, "asymmetry": 0, "Vzz_axis": "along c"}}}, "ground_state": {"method": "r²SCAN+rVV10", "program": "dft", "energy_above_hull_meV_per_atom": 31, "magnetic_order": "none"}, "notes_on_the_results": {"notes": ["By Löwdin's projections, Sb's valence shell holds 1.81 s and 4.79 p electrons, of which the p orbital along the axis of Vzz holds 1.59 electrons, and the two across it 1.60 each on average. These counts move charge from anions to cations, so they compare only between sites with like neighbours, and to about 0.03 electron. In our tests an imbalance of under 0.2 electron followed the gradient poorly. In a few test crystals an s electron was worth about −19 mm/s of shift, and a p electron +1."]}, "run_times": {"this_property": ["r²SCAN+rVV10 single point with electric field gradients (8 atoms, 192 k-points): 13 s on 4 vCPUs (Intel Xeon).", "r²SCAN+rVV10 single point (8 atoms, 192 k-points): 22 s on 4 vCPUs (Intel Xeon).", "Together these used 2.3 vCPU-minutes."]}}